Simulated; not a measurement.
{"formula": "Ba3Zn11", "space_group": "Immm", "property": "orbital make-up of the electronic states", "method": {"name": "r²SCAN, with Löwdin's projections of the states", "program": "our DFT code", "known_error": "In our tests on 61 crystals, our DFT code and VASP agreed within 0.05 eV on a centre and 1 point on a share nine times in ten, but another choice of orbitals often changes a share by 10 to 60% of itself, and typically moves a centre by 0.1 eV, or by 0.3 for an early metal's d and 0.7 for a metal's p."}, "notes": ["Our DFT code projects the states on free atoms' orbitals, made orthogonal by Löwdin's method, and our own script averages over energy, so counts and shares are approximate.", "A shell's centre is the mean energy of the middle 80% of its filled states, over all its element's atoms, and its marks are the means around their 10% and 90% points. Its count includes its share of the bonds, so a formally empty shell has one too.", "In our tests against measurement (in arXiv:1505.05245 and arXiv:2007.11150), r²SCAN put the d states of Zn and Cd 1.6 to 3.2 eV too high.", "Energies are from the Fermi level, and states are counted down to −17 eV. A shell may have gaps between its marks, so its centre is a mean and needn't be a level. Weight in a distant band can pull a mark far out, and the centre too.", "Densities of states are of both spins, and are converged to about 5%, except beside narrow peaks and in dips. Those at the Fermi level are averaged over about 0.1 eV, so beside a steep edge they take in its tail.", "The empty d shell of Ba is projected on for the shares, and not for the counts.", "The d shell of Ba is wide enough to take in part of the neighbours' states, so its weight at the Fermi level can be too high.", "These states are calculated without spin–orbit coupling, which would split Ba 5p."], "caution": "Some of these results are doubtful; see the notes after them.", "structure": {"cell": {"a": 4.428, "b": 9.119, "c": 15.772}, "sites": [["Ba", "2a", 0, 0, 0], ["Ba", "4i", 0, 0, 0.2771], ["Zn", "2d", 0.5, 0, 0.5], ["Zn", "4h", 0, 0.1566, 0.5], ["Zn", "8l", 0, 0.2968, 0.1085], ["Zn", "8l", 0, 0.3483, 0.3701]], "relaxed_in": "r²SCAN", "starting_structure": "a guess, made by putting other elements into a known structure and scaling its cell"}, "values": {"filled_shells": {"Ba 5p": {"electrons_per_atom": 6.0, "centre_eV": -13.87, "lower_mark_eV": -14.0, "upper_mark_eV": -13.7}, "Zn 3d": {"electrons_per_atom": 10.0, "centre_eV": -7.51, "lower_mark_eV": -8.0, "upper_mark_eV": -7.1}}, "states_at_the_fermi_level_per_eV_per_atom": 0.49, "mean_states_per_eV_per_atom_in_ranges_from_the_fermi_level": {"−1.5 to 0 eV": 0.41, "−0.3 to 0 eV": 0.45, "0 to 0.3 eV": 0.43, "0 to 1.5 eV": 0.47}, "shares_at_the_fermi_level_percent": {"Ba 5d": 42, "Zn 3d": 1, "the rest": 56}, "states_at_the_fermi_level_per_eV_per_atom_of_its_element": {"Ba 5d": 0.97, "Zn 3d": 0.007}}, "ground_state": {"method": "r²SCAN", "program": "our DFT code", "energy_above_hull_meV_per_atom": 88, "magnetic_order": "none"}, "notes_on_the_results": {"notes": ["Within 1.5 eV of the Fermi level the density of states, per eV and atom and averaged over about 0.1 eV, is highest (0.66) at +0.80 eV. Within 1.5 eV of the Fermi level it is lowest (0.30) at the lower end of that range.", "The rest of the states lies in shells that aren't named, such as most elements' outer s, or in no orbital, as between the atoms. At the Fermi level it is so large that the named shells are a poor description. Most metals' empty p shells aren't projected on, so their neighbours' counts and shares take in part of that weight.", "The remaining notes are on the crystal's structure and ground state.", "The crystal's relaxation moved far from the starting structure.", "Started from a learned potential's guess instead, DFT relaxes the crystal into another form, with space group Immm and 22.56 Å³ per atom, which is 26 meV per atom lower.", "Another structure of this formula, one from Alexandria in space group Immm too but with its atoms arranged differently, lies 25 meV per atom below the crystal."]}, "run_times": {"this_property": ["Our DFT code, r²SCAN single point with density of states, 2 runs (14 atoms, 8×8×8 k-mesh, 16×16×16 k-mesh for the density of states): 1.8 to 2.2 min each on 16 vCPUs (AMD EPYC).", "Of these, the runs added for the analysis of the shells (methods run: r²SCAN) used 28 vCPU-minutes.", "Of these, the runs added for the analysis of the Fermi level (methods run: r²SCAN) used 35 vCPU-minutes.", "A calculation may also rest on runs that weren't added for it."]}}